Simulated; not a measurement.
{"formula": "EuCrAmSnO6", "space_group": "F-43m", "property": "electric field gradients and quadrupole couplings", "method": {"name": "r²SCAN+U (U = 1 eV on Cr)", "program": "dft", "known_error": "In our tests on 74 crystals, none a known magnet or with a U, 83 quadrupole couplings lay typically 10% from the measured ones, but small ones can be far off, and in four salts with nearly degenerate d orbitals Fe's Mössbauer splittings were mostly 1.6 to 3 times too large."}, "notes": ["The gradients are for atoms at rest. Vzz is the tensor's principal value of largest size. A coupling is the size of eQVzz/h, for the isotope's tabulated quadrupole moment Q (Stone, IAEA, INDC(NDS)-0833, 2021).", "Spin–orbit coupling is left out, which can move the gradients at and beside Eu, Am and Sn. In our tests it moved some heavy elements' by next to nothing, and Bi's in Bi₂Se₃ by over half.", "We haven't compared a gradient at Eu with measurement, so the known error doesn't cover it.", "The remaining notes are on the crystal's structure and ground state.", "One compound that might be among its lowest competing phases, EuCr₄Am₃O₁₂ (structure by analogy, space group Pm, with 20 atoms in its primitive cell), went uncalculated, so the energy above the hull may be too low.", "Nearly all the compounds of Am from which the hull is built are copies of like elements' compounds, so a missing competing phase is likelier than usual.", "r²SCAN puts Eu's filled 4f levels too high, which narrows the gap of a compound of divalent Eu or closes it, and its volume can be 5% too small.", "A partly filled 5f shell has several states in r²SCAN, and a calculation can end in one that is up to 0.1 eV per atom above the lowest, with another gap and another ranking of the magnetic orders. In our tests against measurement, r²SCAN bound trivalent americium too weakly, by about 0.8 eV for each Am atom, and tetravalent by 0.4. So it can make americium divalent where it really isn't.", "The ground state's moments on americium are the spins alone, without the orbital moments that spin–orbit coupling brings. In trivalent americium, the usual kind, the orbital moment cancels the spin, so americium may really have no moment.", "r²SCAN puts the filled 5f levels of americium too high and the empty ones too low, which can close a gap, and then makes its magnetic order unreliable.", "r²SCAN+U can choose the wrong magnetic order, or give one to a crystal that really has none."], "caution": "Some of these results are doubtful; see the notes after them.", "structure": {"cell": {"a": 7.912}, "sites": [["Eu", "4a", 0, 0, 0], ["Cr", "4c", 0.25, 0.25, 0.25], ["Am", "4b", 0.5, 0.5, 0.5], ["Sn", "4d", 0.75, 0.75, 0.75], ["O", "24g", 0.0037, 0.25, 0.25]], "relaxed_in": "r²SCAN+U (U = 1 eV on Cr)", "starting_structure": "a guess, made by putting other elements into another crystal's structure, with its cell estimated from like compounds, by learned potentials and a fit to DFT's volumes"}, "values": {"sites": {"Eu": {"Vzz_1e21_V_per_m2": 0.12, "asymmetry": 0.0, "isotope": "151Eu", "quadrupole_coupling_size_MHz": 2.53, "highest_NQR_line_MHz": 0.76}, "Cr": {"Vzz_1e21_V_per_m2": -0.42, "asymmetry": 0.0, "isotope": "53Cr", "quadrupole_coupling_size_MHz": 1.52, "highest_NQR_line_MHz": 0.761}, "Am": {"Vzz_1e21_V_per_m2": null}, "Sn": {"Vzz_1e21_V_per_m2": -0.96, "asymmetry": 0.0}, "O": {"Vzz_1e21_V_per_m2": 5.48, "asymmetry": 0.21, "Vzz_axis": "along ⟨100⟩ (along its bonds to Cr and Sn)", "isotope": "17O", "quadrupole_coupling_size_MHz": 3.39, "highest_NQR_line_MHz": 1.01}}}, "ground_state": {"method": "r²SCAN+U", "program": "dft", "energy_above_hull_meV_per_atom": 127, "magnetic_order": "ferrimagnetic"}, "notes_on_the_results": {"notes": ["In 10²¹ V/m², Vzz comes out as +0.03 (asymmetry 0.00) at Am. That isn't given as a value, since the f shell may be partly filled, and this calculation can't be relied on for which of its orbitals are filled.", "By Löwdin's projections, O's p orbital along the axis of Vzz holds 1.59 electrons, and the two across it 1.73 each on average. These counts move charge from anions to cations, so they compare only between sites with like neighbours, and to about 0.03 electron. In our tests an imbalance of under 0.2 electron followed the gradient poorly.", "At Eu, Cr and Sn, a coarser mesh of k-points may change the gradient by up to a quarter, or by 0.04 × 10²¹ V/m² where it is small.", "The gradients are those of the magnetic state, whose order, uneven filling of the orbitals or slight distortion can give a site a gradient or an asymmetry that the structure's symmetry forbids. Where it makes a site's atoms differ, the largest is given. Vzz runs from +5.19 to +5.48 at O. An NQR line leaves out the hyperfine field of that order, which would split it.", "The remaining notes are on the crystal's structure and ground state.", "A distortion to a lower symmetry strains the crystal by up to 0.3%, which is averaged out in the structure that is given.", "The electrons with a U may settle in several states, and this is the lowest that a search found in this cell.", "The crystal comes out as a metal with its U, which suits insulators: a U favours moments, and an order of charges or orbitals that would open a gap can be missed."]}, "run_times": {"this_property": ["r²SCAN+U single point with electric field gradients, 2 runs (10 atoms, spin-polarised): 56 s (1,536 k-points) and 2.4 min (15×15×15 k-mesh) on 16 vCPUs.", "r²SCAN+U single point (10 atoms, 9×9×9 k-mesh, spin-polarised): 2.3 min on 4 vCPUs (Intel Xeon).", "Together these used 62 vCPU-minutes."]}}